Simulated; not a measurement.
{"formula": "Cs3K(NO3)2", "space_group": "P-3m1", "property": "relaxed structure and formation energy", "method": {"name": "r²SCAN", "program": "our DFT code", "known_error": "On oxides and halides in our tests, it missed measured formation enthalpies by 0.07 eV per atom and volumes by 1% on average. Its competing phases and elements may have used any of our builds. Put on one zero, their energies agreed within 0.13 meV per atom in nine of ten, but about one magnetic run in fifty ended in another state."}, "notes": ["A learned potential took the relaxation's first steps, and DFT finished it. No distortion of lower symmetry was looked for, except any that an order of spins or orbitals brings, so the crystal may be unstable against one.", "The hull is built from a list of measured and predicted phases of these elements, in the same method. Most of those were relaxed by a learned potential and then loosely by DFT, which in a few left the potential's cell as it was.", "A label such as Cs1 counts that element's sites, in the structure's order.", "The formation energy is relative to bcc Cs, bcc K, N₂ molecules and O₂ molecules.", "Our list of phases has no other structure of this formula, so none was compared.", "Its gap is called direct or indirect in the zone of the magnetic cell, which is twice as large as the crystal's primitive cell and folds its bands.", "r²SCAN can choose the wrong magnetic order, or give one to a crystal that really has none."], "caution": "Some of these results are doubtful; see the notes after them.", "structure": {"cell": {"a": 6.132, "c": 7.492}, "sites": [["Cs", "1a", 0, 0, 0], ["Cs", "2d", "1/3", "2/3", 0.318], ["K", "1b", 0, 0, 0.5], ["N", "2d", "1/3", "2/3", 0.7501], ["O", "6i", 0.2104, 0.7896, 0.7124]], "relaxed_in": "r²SCAN", "before_relaxation": {"source": "a calculated one from the Alexandria database", "space_group": "P-3m1", "cell": {"a": 6.197, "c": 7.705}, "sites": [["Cs", "1a", 0, 0, 0], ["Cs", "2d", "1/3", "2/3", 0.3198], ["K", "1b", 0, 0, 0.5], ["N", "2d", "1/3", "2/3", 0.7522], ["O", "6i", 0.2103, 0.7897, 0.715]]}}, "values": {"formation_energy_eV_per_atom": -1.048, "energy_above_hull_meV_per_atom": 29, "cohesive_energy_eV_per_atom": 3.51, "band_gap_eV": 1.77, "gap_is_direct": false, "least_direct_gap_eV": 1.82, "density_g_per_cm3": 3.82, "volume_Å3_per_atom": 20.33, "magnetic_order": "antiferromagnetic", "kind_of_order_is_decided_in_this_method": true, "net_moment_μB_per_formula_unit": 0.0, "dimensions_of_bonding": 3, "is_polar": false, "nearest_neighbours_Å": {"N–O": 1.34, "K–O": 2.74, "Cs–O": 3.1}, "neighbours": {"Cs1": "6 O at 3.10 Å [CsO₆ octahedron, angles 77 to 103°]", "Cs2": "9 O (6 at 3.11 and 3 at 3.23 Å) and 1 N at 3.24 Å [3 more N at 3.58 Å]", "K": "6 O at 2.74 Å [KO₆ octahedron]", "N": "3 O at 1.34 Å and 1 Cs at 3.24 Å", "O": "1 N at 1.34 Å, 1 K at 2.74 Å and 4 Cs (1 at 3.10, 2 at 3.11 and 1 at 3.23 Å)"}, "shortest_distances_of_other_pairs_Å": {"Cs–K": 3.75}, "lowest_mixture_of_other_formulas": [{"formula": "Cs3NO4", "space_group": "Pbca", "share_of_atoms": 0.444, "formation_energy_eV_per_atom": -1.101, "structure_is_from": "the Materials Project"}, {"formula": "CsNO2", "space_group": "P3_121", "share_of_atoms": 0.333, "formation_energy_eV_per_atom": -0.99, "structure_is_from": "the Materials Project"}, {"formula": "K3NO4", "space_group": "Pnma", "share_of_atoms": 0.222, "formation_energy_eV_per_atom": -1.158, "structure_is_from": "the Materials Project"}], "energy_above_that_mixture_meV_per_atom": 29}, "repeats": [{"of": "relaxation and ground state", "report": ["VASP relaxed Cs₃K(NO₃)₂ again in r²SCAN, from our DFT code's structure but with its own starting spins, with VASP's own PAW files and energies of the elements. Our DFT code's values are in brackets.", "It has space group P-3m1, with a = 6.131 Å (6.132 Å), c = 7.498 Å (7.492 Å), and no atom shifted by more than 0.002 Å within the cell.", "Formation energy: −1.048 eV per atom (−1.048).", "Volume: 20.34 Å³ per atom (20.33).", "Gap: 1.26 eV (1.77).", "Net moment: 2.00 μB per formula unit (0.00).", "Largest site moment: 0.28 μB (0.27).", "Magnetism: undecided, since the lowest states are too close to rank with confidence. One has opposed spins and no net moment, and the results here are for another, which is ferromagnetic, with a net moment of 2.00 μB per formula unit (μ₀M = 0.096 T). The moments within atomic spheres, whose radii are about 0.4 of each atom's shortest bond and so grow with it, are N 0.28, O 0.11 μB.", "No state is clearly lower than this one, of those found from nine collinear starts. On the structure relaxed from parallel spins, rougher runs with fewer k-points give the states these energies in meV per N, by the share of N–N pairs that are opposed: half at 5.16 Å and 2/3 at 6.13 Å, −10.4; 2/3 at 5.16 Å and 2/3 at 6.13 Å, −8.6; 1/3 at 5.16 Å and 2/3 at 6.13 Å, −8.2; half at 5.16 Å and none at 6.13 Å, −4.9; all at 5.16 Å and none at 6.13 Å, −4.2; parallel, 0. With the full k-points, and relaxed only where that promised a gain, the best other state lies 2.8 meV per N lower. That is within these runs' error, and here parallel spins are shown. Most of the moment lies outside the spheres of the atoms that count as magnetic, so these energies aren't couplings between those atoms' spins, and aren't counted as such. The gap depends on the order: in r²SCAN and on the same k-points, the other state, with opposed spins and no net moment, has a gap that is 0.35 eV wider. The list leaves out the state without moments, which lies at +386.", "The rougher runs and the final ones disagree by far more than their k-points explain, so they probably reached different fillings of the orbitals. So the differences from parallel spins in the list aren't couplings of the spins and aren't counted as such, and the order is in doubt."], "run_times": {"this_calculation": ["The learned potential PET-OMat, finite-difference Hessian to precondition DFT's relaxation (12 atoms): 13 s on 4 vCPUs (AMD EPYC)."]}}], "notes_on_the_results": {"notes": ["Where a spin is spread over several atoms, as here, the gap in r²SCAN was typically about half of HSE06's in our tests."]}, "run_times": {"relaxation_and_ground_state": ["The learned potential PET-MAD, first guess at the structure, which DFT may not use (12 atoms): 9 s on 4 vCPUs (AMD EPYC).", "Our DFT code, r²SCAN single point, 10 runs: from 6 s (12 atoms, 36 k-points, light settings) to 38 s (24 atoms, 18 k-points, spin-polarised, light settings) on 4 vCPUs (Intel Xeon), summing to 3.1 min.", "Our DFT code, r²SCAN single point, 3 runs (24 atoms, spin-polarised): from 9 s (32 k-points, light settings) to 9 s (72 k-points) on 16 vCPUs (Intel Xeon), summing to 27 s.", "Our DFT code, r²SCAN relaxation (12 atoms, 36 k-points, spin-polarised, 7 steps): 18 s on 4 vCPUs (AMD EPYC).", "Our DFT code, r²SCAN single point with band energies, 2 runs (24 atoms, 72 k-points, spin-polarised): 15 s (bands at 17 k-points) and 19 s (bands at 33 k-points) on 16 vCPUs (Intel Xeon).", "Together these used 30 vCPU-minutes."]}}